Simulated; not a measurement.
{"title": "Ti dissolved in CsCl-type RuSi", "series": ["Guests in CsCl-type RuSi, between the sites", "Guests in CsCl-type RuSi, on the Ru site", "Guests in CsCl-type RuSi, on the Si site", "Ti in silicides, between the sites", "Ti in silicides, on a metal's site", "Ti in silicides, on a non-metal's site"], "method": "Plane-wave PAW DFT in our DFT code, in a neutral periodic cell of the ideal crystal, of fixed size, at 0 K, with no zero-point energy or spin–orbit coupling. The learned potential PET-OMat-S 1.0 proposed starting structures, and gives none of the values. r²SCAN relaxed them with quicker settings: a 2×2×2 k-mesh, a smearing of 0.2 eV, coarser grids, larger cores for a host's late metals, and plane waves that fade out around 390 eV. r²SCAN's energies are single points at those structures, on a 6×6×6 mesh (interpolated from a coarser one) with that cutoff at 450 eV and a search for lower electronic and magnetic states, and are extrapolated from a smearing of 0.1 eV to none. PBEsol, RPBE and optB86b-vdW gave single points on the coarse mesh, with spin only where r²SCAN has moments and with those structures stretched to each one's own lattice, and take r²SCAN's correction for the mesh.", "definitions": "A solution energy is that of putting one guest atom in the crystal, and is positive where that costs energy. The guest comes from hexagonal close-packed Ti. A removed host atom goes to a reservoir at either of two limits. Each is where the host meets that pure element (hexagonal close-packed Ru; diamond-cubic Si) or, if that comes first, where the other element's vacancies cost nothing. Each method has its own limits, which are named as in r²SCAN. These are outer bounds, which ignore antisites, the host's other compounds and any that the guest would form. A relaxation volume is by how much the defect would swell a free crystal, from the cell's pressure. The strain energy is roughly what that swelling would take off the solution energy, and hasn't been taken off. A route's highest saddle includes the making of any vacancy, and so is its activation energy in equilibrium, along its easiest direction. Routes and sites that aren't listed aren't compared, and may be lower.", "known_errors": "These solution energies haven't been checked against measurements. Interstitials' barriers in compounds haven't been checked against measurements. In compounds, activation energies were on average 51% off the measured ones, and 9 of 10 were too high. That misses our mark for the values. In tests, a final mesh 1.6 times as dense moved 9 solution energies by 0.03 eV on average (0.9% of their size, and 0.06 eV at most). Cells of twice the size moved 15 solution energies by 0.05 eV on average (1.4% of their size, and 0.19 eV at most). VASP in our DFT code's place moved 9 solution energies by 0.01 eV on average (0.3% of their size, and 0.03 eV at most).", "doubts": ["Some of these results are doubtful; see the notes after them."], "host": {"name": "CsCl-type RuSi", "structure": "CsCl type", "space_group": "Pm-3m (221)", "r²SCAN lattice constants, Å": [2.914, 2.914, 2.914], "r²SCAN bulk modulus, GPa": 279, "supercell": "108 sites, at least 12.36 Å from their images", "formation energy, eV per atom": {"r²SCAN": -0.65, "PBEsol": -0.71, "RPBE": -0.6, "optB86b-vdW": -0.59}, "r²SCAN mean Bader charges, e": {"Ru": -0.78, "Si": 0.78}, "r²SCAN chemical potentials, in eV from the pure elements'": {"Si-rich": {"Ru": -1.3, "Si": 0.0}}}, "sites": {"on the Ru site": {"solution energy, eV": {"against pure Ru": {"r²SCAN": 1.39, "PBEsol": 1.23, "RPBE": 1.24, "optB86b-vdW": 1.13}, "Ru-rich (where Si vacancies cost nothing)": {"PBEsol": 0.72, "RPBE": 0.51, "optB86b-vdW": 0.56}, "Si-rich": {"r²SCAN": 0.1, "PBEsol": -0.2, "RPBE": 0.04, "optB86b-vdW": -0.05}}, "in r²SCAN": {"guest's nearest atoms' distances, Å": {"Si": [2.56, 2.56, 2.56, 2.56, 2.56, 2.56, 2.56, 2.57], "Ru": [2.94, 2.94, 2.94, 2.94, 2.95, 2.95]}, "guest's Bader charge, e": 1.17, "guest's Bader volume, Å³": 9.1, "guest's moment, μB": 1.07, "relaxation volume, Å³": 3.8, "guest's moment in the other methods, μB": {"PBEsol": 0.0, "RPBE": 0.0, "optB86b-vdW": 0.0}, "those distances in the perfect crystal, Å": {"Si": [2.52, 2.52, 2.52, 2.52, 2.52, 2.52, 2.52, 2.52], "Ru": [2.91, 2.91, 2.91, 2.91, 2.91, 2.91]}, "guest's distance from the site, Å": 0.0, "largest move of a host atom, Å": 0.04, "strain energy of the fixed cell, eV": 0.01, "atoms around the guest (x y z from it, Å)": "Si -1.48 -1.48 1.48; Si 1.48 -1.48 1.48; Si 1.48 -1.48 -1.48; Si -1.48 1.48 1.48; Si 1.48 1.48 1.48; Si -1.48 -1.48 -1.48; Si 1.48 1.48 -1.48; Si -1.48 1.48 -1.48; Ru 0.00 -2.94 0.00; Ru 2.94 0.00 0.00; Ru -2.94 0.00 0.00; Ru 0.00 2.94 0.00; Ru 0.00 0.00 2.95; Ru 0.00 0.00 -2.95"}}, "on the Si site": {"solution energy, eV": {"against pure Si": {"r²SCAN": -1.1, "PBEsol": -0.63, "RPBE": -0.74, "optB86b-vdW": -0.88}, "Ru-rich (where Si vacancies cost nothing)": {"PBEsol": -1.55, "RPBE": -1.22, "optB86b-vdW": -1.48}, "Si-rich": {"r²SCAN": -1.1, "PBEsol": -0.63, "RPBE": -0.74, "optB86b-vdW": -0.88}}, "in r²SCAN": {"guest's nearest atoms' distances, Å": {"Ru": [2.57, 2.57, 2.57, 2.57, 2.57, 2.57, 2.57, 2.57], "Si": [2.9, 2.9, 2.9, 2.9, 2.9, 2.9]}, "guest's Bader charge, e": 1.47, "guest's Bader volume, Å³": 8.2, "guest's moment, μB": 0.0, "relaxation volume, Å³": 3.2, "those distances in the perfect crystal, Å": {"Ru": [2.52, 2.52, 2.52, 2.52, 2.52, 2.52, 2.52, 2.52], "Si": [2.91, 2.91, 2.91, 2.91, 2.91, 2.91]}, "guest's distance from the site, Å": 0.0, "largest move of a host atom, Å": 0.05, "strain energy of the fixed cell, eV": 0.01, "atoms around the guest (x y z from it, Å)": "Ru -1.48 -1.48 1.48; Ru 1.48 -1.48 1.48; Ru -1.48 -1.48 -1.49; Ru 1.48 1.48 1.48; Ru -1.48 1.48 1.48; Ru 1.48 1.48 -1.49; Ru -1.48 1.48 -1.49; Ru 1.48 -1.48 -1.49; Si 0.00 0.00 2.90; Si 0.00 0.00 -2.90; Si 0.00 -2.90 0.00; Si -2.90 0.00 0.00; Si 2.90 0.00 0.00; Si 0.00 2.90 0.00"}}, "added, as an interstitial": {"solution energy, eV": {"r²SCAN": 5.51, "PBEsol": 5.67, "RPBE": 5.11, "optB86b-vdW": 5.13}, "agreement": "r²SCAN, PBEsol, RPBE and optB86b-vdW put it from 5.11 to 5.67 eV, a spread of 10% of r²SCAN's value.", "in r²SCAN": {"form": "The guest is on a site of Si, 0.13 Å from its centre. An atom of Si (2.7 Å from the guest) lies off the sites, 2.12 Å from an atom of Si.", "guest's nearest atoms' distances, Å": {"Ru": [2.6, 2.6, 2.6, 2.6, 2.65, 2.65, 2.66, 2.66], "Si": [2.71, 2.75, 2.96, 2.98, 2.98, 2.98, 3.0]}, "guest's moment, μB": 0.0, "relaxation volume, Å³": 27.8, "strain energy of the fixed cell, eV": 0.5}}}, "compared": {"Ru-rich (where Si vacancies cost nothing)": {"lowest of these sites": {"r²SCAN": "Si site", "PBEsol": "Si site", "RPBE": "Si site", "optB86b-vdW": "Si site"}, "each route's highest saddle over the guest on its lowest site, or in a pair with a vacancy where that lies lower, eV": {"as an interstitial": {"r²SCAN": 9.33, "PBEsol": 9.44, "RPBE": 8.54, "optB86b-vdW": 8.81}, "by Ru vacancies": {"r²SCAN": 6.37, "PBEsol": 7.4, "RPBE": 6.2, "optB86b-vdW": 6.81}, "by Si vacancies": {"r²SCAN": 4.09, "PBEsol": 3.86, "RPBE": 3.6, "optB86b-vdW": 3.71}}, "such a pair's depth under the lowest site, with its vacancy paid for and with no clusters, eV": {"on Si sites": {"r²SCAN": 0.05, "PBEsol": 0.1, "RPBE": 0.15, "optB86b-vdW": 0.15}}, "lowest of these routes": {"r²SCAN": "by Si vacancies", "PBEsol": "by Si vacancies", "RPBE": "by Si vacancies", "optB86b-vdW": "by Si vacancies"}}, "Si-rich": {"lowest of these sites": {"r²SCAN": "Si site", "PBEsol": "Si site", "RPBE": "Si site", "optB86b-vdW": "Si site"}, "each route's highest saddle over the guest on its lowest site, eV": {"as an interstitial": {"r²SCAN": 9.01, "PBEsol": 8.43, "RPBE": 7.92, "optB86b-vdW": 8.06}, "by Ru vacancies": {"r²SCAN": 5.51, "PBEsol": 4.55, "RPBE": 4.64, "optB86b-vdW": 4.86}, "by Si vacancies": {"r²SCAN": 4.31, "PBEsol": 4.68, "RPBE": 3.92, "optB86b-vdW": 4.16}}, "lowest of these routes": {"r²SCAN": "by Si vacancies", "PBEsol": "by Ru vacancies", "RPBE": "by Si vacancies", "optB86b-vdW": "by Si vacancies"}}}, "notes_on_the_results": {"doubts": ["The route by Ru vacancies has doubts, which its own record lists."]}, "run_times": ["r²SCAN relaxation of the perfect supercell, in our DFT code (108 atoms): 90 s on 16 vCPUs (Intel Xeon).", "r²SCAN single points at the full cutoff, on the fine mesh with a search for lower electronic states, and on the coarse mesh, in our DFT code, 8 runs (108 to 109 atoms): 29 to 73 s each on one H100.", "single points in PBEsol, RPBE, optB86b-vdW, in our DFT code, 4 runs (108 to 109 atoms): 11 to 28 s each on one H100.", "relaxations of a reference crystal or molecule in each functional, in our DFT code, 8 runs (2 to 8 atoms): 6 to 13 s each on 8 vCPUs (AMD EPYC).", "a search for single sites' forms with the learned potential PET-OMat-S 1.0, which only proposes structures, 2 runs (108 atoms): 45 to 46 s each on 4 vCPUs (AMD EPYC).", "r²SCAN relaxations of one site, in our DFT code, 2 runs (108 atoms): 115 to 197 s each on 8 vCPUs (AMD EPYC 9755).", "a search for forms and paths with the learned potential PET-OMat-S 1.0, which only proposes structures (109 atoms): 3,119 s on 8 vCPUs (AMD EPYC).", "a stretch of the search for the lowest path, which is many r²SCAN relaxations and elastic bands, in our DFT code (109 atoms): 707 s on one H100."]}